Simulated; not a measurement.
{"formula": "MgZn3Se4", "space_group": "P-43m", "property": "a dopant's or impurity's charge states, levels and formation energy", "of": {"defect": "Ag on Mg's site"}, "series": ["Guests on Mg's site in MgZn3Se4 (P-43m)", "Ag on Mg's site in different crystals"], "results": {"r²SCAN": {"method": {"name": "r²SCAN supercell at one k-point, searched from several starting structures in PBEsol, corrected for its size, and set against HSE06's band edges, with the energies of the states that are stable or nearly so from a larger supercell of 96 atoms", "program": "VASP 6.6.1 for the supercells and the alignment of the band edges, and our DFT code for the host's permittivities, gap in HSE06 and competing phases, with our own scripts for the search, the relaxations and the size correction", "known_error": "As it's run here, against 33 measured levels of 4d and 5d metals on a site (21 in Si or Ge), this method was 0.18 eV off on average, or 14% of the gap (35% at worst), and mostly too high, where guessing mid-gap is 26% off. Any that it didn't find in the gap (5) count as at its edge. That passed our mark. As it's run here, 23 levels of single acceptors were 0.20 eV from measured ones on average, or 48% of their mean depth, and mostly too deep. It gave no value for 1 more, which may be the harder ones. The tests of the method as it's run here weren't blind: the calculation, and our rules for which values count, were refined after results on those cases had been seen, though nothing was fitted to them. With earlier builds and no larger supercell, a blind test missed our pass mark on 15 acceptors, whose depths were 0.20 eV from measured ones on average (75% of the mean depth), and mostly too large. Localised holes have come out as much as 0.8 eV too deep, which for Zn in Ga₂O₃ was 108% of the measured depth. Formation energies were checked only for 8 interstitial 3d metals in Si, and were 0.43 eV (16%) from measured ones on average, and mostly too low.", "formation_energies": "They are VASP's, all lowered by 0.02 eV, which is our DFT code's difference from it on single points at a charge of −1, each with its own elements. That is because VASP's PAW files here are lighter."}, "values": {"host_band_gap_in_HSE06_eV": 2.64, "stable_charges": [0, -1], "further_charges_may_be_stable": true, "transition_levels": [{"charges": "0/-1", "rests_on": "the carrier's orbital in the distorted cell without it, which avoids self-interaction", "above_valence_band_eV": 0.93, "below_conduction_band_eV": 1.71, "kind": "hole localised at the defect"}], "formation_energy_with_fermi_level_at_valence_band_top_eV": {"0": 0.69, "-1": 1.62}, "formation_energy_with_fermi_level_in_mid_gap_eV": 0.3, "growth_for_these_energies": {"favours_the_defect": "most", "chemical_potentials_from_elements_at_0_K_eV": {"Ag": -0.18, "Mg": -2.9}, "in_equilibrium_with": ["the phases into which the crystal would decompose, in its place", "solid AgSe₂ (structure by analogy)", "solid Ag₂Se from the Materials Project", "solid MgSe from the Materials Project"]}, "unpaired_electrons": {"0": 1, "-1": 0}}, "bader_charges": {"method": "Bader's partition of r²SCAN's density in our DFT code, on VASP's structures and spins, in units of e. They are usually much smaller than formal charges.", "by_the_cell's_charge": {"+1": {"guest": 0.4, "atom_that_it_replaces": 1.64, "nearest_neighbours": [{"element": "Se", "count": 4, "mean_charge": -0.67, "in_the_perfect_crystal": -1.04}]}, "−1": {"guest": 0.29, "atom_that_it_replaces": 1.64, "nearest_neighbours": [{"element": "Se", "count": 4, "mean_charge": -0.82, "in_the_perfect_crystal": -1.04}]}}}, "second_code": {"method": "Our DFT code repeated the stable states in r²SCAN as single points on VASP's structures and spins, with its own PAW files and its own energies of the elements. It then searched each for a lower electronic state, with the spin free and the atoms held. The structures, the band edges, any change in a larger supercell and any hydrogen-like estimate are taken from the first calculation, so those aren't checked. For a localised carrier only the closed shell at its structure was repeated, since its energy is taken from that.", "levels_above_valence_band": {"(0/−1)": {"VASP_eV": 0.93, "dft_eV": 0.92, "difference_as_percent_of_the_gap": -0.5}}, "formation_energy_from_the_elements_in_mid_gap": {"VASP_eV": 3.05, "dft_eV": 3.03, "difference_as_percent": -0.8}, "search_by_charge": {"+1": "It found no state more than 0.05 eV lower.", "−1": "It found no state more than 0.05 eV lower."}}}, "HSE06": {"method": {"name": "HSE06 supercell at one k-point, with the atoms relaxed from where r²SCAN left them after a search in PBEsol, and corrected for its size, with r²SCAN's changes of energy in a larger supercell of 96 atoms", "program": "Our DFT code, after the semilocal runs in VASP 6.6.1, with our own scripts for the search, the relaxations and the size correction", "known_error": "As it's run here, against 33 measured levels of 4d and 5d metals on a site (21 in Si or Ge), this method was 0.12 eV off on average, or 10% of the gap (32% at worst), and mostly too high, where guessing mid-gap is 26% off. Any that it didn't find in the gap (6) count as at its edge. That passed our mark. As it's run here, 22 levels of single acceptors were 0.12 eV from measured ones on average, or 29% of their mean depth. It gave no value for 2 more, which may be the harder ones. The tests of the method as it's run here weren't blind: the calculation, and our rules for which values count, were refined after results on those cases had been seen, though nothing was fitted to them. It usually binds a localised hole less deeply than the study in r²SCAN does."}, "values": {"host_band_gap_eV": 2.64, "stable_charges": [1, 0, -1], "transition_levels": [{"charges": "+1/0", "above_valence_band_eV": 0.2, "below_conduction_band_eV": 2.44}, {"charges": "0/-1", "above_valence_band_eV": 0.61, "below_conduction_band_eV": 2.03}], "capture_of_a_carrier": {"charge_before": 0, "captures": "electron", "zero_phonon_line_eV": 2.03, "relaxation_energy_eV": 0.25, "mean_phonon_energy_meV": 21, "huang_rhys_factor": 11.7, "classical_barrier_to_nonradiative_capture_eV": 3.23, "emission_peak_if_radiative_eV": 1.79, "emission_width_at_300_K_eV": 0.27}}}, "DD-RSH-CAM": {"method": {"name": "DD-RSH-CAM supercell at one k-point, with the atoms relaxed from where r²SCAN left them after a search in PBEsol, and corrected for its size, with r²SCAN's changes of energy in a larger supercell of 96 atoms", "program": "Our DFT code, after the semilocal runs in VASP 6.6.1, with our own scripts for the search, the relaxations and the size correction", "known_error": "As it's run here, against 31 measured levels of 4d and 5d metals on a site (21 in Si or Ge), this method was 0.17 eV off on average, or 13% of the gap (32% at worst), and mostly too high, where guessing mid-gap is 25% off. Any that it didn't find in the gap (6) count as at its edge. That passed our mark. It gave no value for 2 more. As it's run here, 20 levels of single acceptors were 0.53 eV from measured ones on average, or 122% of their mean depth, and mostly too deep. We count that as a miss. It gave no value for 4 more, which may be the harder ones. The tests of the method as it's run here weren't blind: the calculation, and our rules for which values count, were refined after results on those cases had been seen, though nothing was fitted to them. Localised holes have come out over 1 eV too deep, which for Li in MgO is over 150% of the measured depth."}, "values": {"host_band_gap_eV": 3.37, "stable_charges": [1, 0, -1], "transition_levels": [{"charges": "+1/0", "above_valence_band_eV": 0.47, "below_conduction_band_eV": 2.9}, {"charges": "0/-1", "above_valence_band_eV": 0.84, "below_conduction_band_eV": 2.53}], "capture_of_a_carrier": {"charge_before": 0, "captures": "electron", "zero_phonon_line_eV": 2.53, "relaxation_energy_eV": 0.26, "mean_phonon_energy_meV": 21, "huang_rhys_factor": 12.2, "classical_barrier_to_nonradiative_capture_eV": 4.99, "emission_peak_if_radiative_eV": 2.28, "emission_width_at_300_K_eV": 0.28}}}}, "agreement": "The functionals r²SCAN, HSE06 and DD-RSH-CAM agree that this defect can turn negative (an acceptor level), but not on whether it can also turn positive (a donor level): in r²SCAN it is stable at a charge of 0 and −1; in HSE06 and DD-RSH-CAM at +1, 0 and −1. A level counts here however deep it is, and needn't dope the crystal. In r²SCAN a state at a disputed charge isn't counted, so that difference may not be real. Further charges may be stable in r²SCAN. Of the levels that can be compared, (0/−1) differs most: r²SCAN, HSE06 and DD-RSH-CAM put it 35%, 23% and 25% of the way up their gaps, and differ by 12% of the gap. These results aren't independent: the hybrids start from r²SCAN's structures and spins, or from each other's, and try no other charge, and r²SCAN takes HSE06's band edges.", "formation_energy_from_the_elements_in_mid_gap": {"about": "The guest comes from its element at 0 K, and any atom that it replaces returns to its own, so no compound limits their chemical potentials. The Fermi level is in the middle of HSE06's gap, and each method has its own lowest charge there. The elements have r²SCAN's structures and magnetic orders in each method, but for weak moments and moves worth under 0.05 eV, and any change that r²SCAN found in a larger supercell is added in each. Unless it's noted otherwise, the r²SCAN and rev-vdW-DF2 values are VASP's, shifted by our DFT code's difference from it on single points in r²SCAN. The HSE06 value comes from the same code and supercells as its levels, with no dispersion forces. The rev-vdW-DF2 value comes from single points in VASP on r²SCAN's structures and spins, at each charge within 0.5 eV of the lowest in r²SCAN. HSE06's and rev-vdW-DF2's formation energies haven't been checked against measurements.", "r²SCAN": {"program": "VASP, shifted towards our DFT code", "charge": -1, "energy_eV": 3.03}, "HSE06": {"program": "our DFT code", "charge": -1, "energy_eV": 2.84, "by_charge_with_fermi_level_at_valence_band_top_eV": {"+1": 3.36, "0": 3.55, "−1": 4.16}}, "rev-vdW-DF2": {"program": "VASP, shifted towards our DFT code", "charge": -1, "energy_eV": 2.9}, "agreement": {"on_the_sign": "they agree", "spread_eV": 0.19, "spread_as_percent_of_the_mean_size": 6}}, "explaining_quantities": {"about": "These are for the first supercell, and the charges that came out stable, except those whose energy is only an estimate. Each functional relaxes from the last one's structure, and stops once it's predicted to gain under 8 meV more (16 in r²SCAN, after its first step), so distances may be a few hundredths of an Å off its own minimum, or still the last one's. One k-point can split bonds that should be equal, by as much as 6% for a soft centre in a narrow gap, and so a splitting of that size doesn't show a real distortion. A guest's move off its site may be false too. Orbitals are Kohn–Sham ones at the supercell's one k-point, which misses the band edges, and count from that functional's own valence-band top with no correction for the cell's charge, so they aren't transition levels. The nearest atoms needn't all be bonded.", "host_band_edges_on_r²SCAN's_structure_with_the_mean_potentials_aligned": {"r²SCAN": {"valence_band_top_eV": 0.0, "conduction_band_bottom_eV": 2.12}, "HSE06": {"valence_band_top_eV": -0.35, "conduction_band_bottom_eV": 2.29}}, "host_static_permittivity_in_r²SCAN_principal_values": [8.8, 8.8, 8.8], "r²SCAN": {"moments_and_shares": "within VASP's atomic spheres", "nearest_atoms_of_the_replaced_atom_Å": {"Se": [2.54, 2.54, 2.54, 2.54]}, "by_charge": {"+1": {"is_settled": false, "nearest_atoms_Å": {"Se": [2.56, 2.57, 2.62, 2.62]}, "guest_off_its_site_Å": 0.12, "largest_move_of_a_host_atom_Å": 0.13, "the_cell's_moment_μB": 2, "moment_on_the_guest_μB": 0.26, "highest_filled_orbital": {"eV": -0.17, "percent_on_the_guest": 16}, "lowest_empty_orbital": {"eV": -0.01, "percent_on_the_guest": 19}}, "0": {"nearest_atoms_Å": {"Se": [2.57, 2.58, 2.58, 2.58]}, "guest_off_its_site_Å": 0.01, "largest_move_of_a_host_atom_Å": 0.1, "percent_of_the_trapped_carrier_on_the_guest": 34}, "-1": {"nearest_atoms_Å": {"Se": [2.61, 2.61, 2.62, 2.62]}, "guest_off_its_site_Å": 0.01, "largest_move_of_a_host_atom_Å": 0.08, "the_cell's_moment_μB": 0, "highest_filled_orbital": {"eV": 0.35, "percent_on_the_guest": 32}, "lowest_empty_orbital": {"eV": 3.66, "percent_on_the_guest": 0}}}}, "HSE06": {"moments_and_shares": "Hirshfeld's and Voronoi's, in our DFT code", "nearest_atoms_of_the_replaced_atom_Å": {"Se": [2.54, 2.54, 2.54, 2.54]}, "by_charge": {"+1": {"nearest_atoms_Å": {"Se": [2.52, 2.53, 2.62, 2.62]}, "guest_off_its_site_Å": 0.14, "largest_move_of_a_host_atom_Å": 0.11, "the_cell's_moment_μB": 2, "moment_on_the_guest_μB": 0.31, "highest_filled_orbital": {"eV": -0.23, "percent_on_the_guest": 11}, "lowest_empty_orbital": {"eV": 0.38, "percent_on_the_guest": 16}}, "0": {"nearest_atoms_Å": {"Se": [2.56, 2.56, 2.57, 2.57]}, "guest_off_its_site_Å": 0.02, "largest_move_of_a_host_atom_Å": 0.1, "the_cell's_moment_μB": 1, "moment_on_the_guest_μB": 0.21, "highest_filled_orbital": {"eV": -0.04, "percent_on_the_guest": 14}, "lowest_empty_orbital": {"eV": 0.61, "percent_on_the_guest": 21}}, "-1": {"nearest_atoms_Å": {"Se": [2.58, 2.58, 2.58, 2.58]}, "guest_off_its_site_Å": 0.01, "largest_move_of_a_host_atom_Å": 0.04, "the_cell's_moment_μB": 0, "highest_filled_orbital": {"eV": 0.25, "percent_on_the_guest": 20}, "lowest_empty_orbital": {"eV": 4.23, "percent_on_the_guest": 0}}}}, "DD-RSH-CAM": {"moments_and_shares": "Hirshfeld's and Voronoi's, in our DFT code", "nearest_atoms_of_the_replaced_atom_Å": {"Se": [2.53, 2.53, 2.53, 2.53]}, "by_charge": {"+1": {"nearest_atoms_Å": {"Se": [2.53, 2.54, 2.63, 2.64]}, "guest_off_its_site_Å": 0.15, "largest_move_of_a_host_atom_Å": 0.13, "the_cell's_moment_μB": 2, "moment_on_the_guest_μB": 0.28, "highest_filled_orbital": {"eV": -0.2, "percent_on_the_guest": 10}, "lowest_empty_orbital": {"eV": 0.91, "percent_on_the_guest": 14}}, "0": {"nearest_atoms_Å": {"Se": [2.57, 2.57, 2.58, 2.58]}, "guest_off_its_site_Å": 0.02, "largest_move_of_a_host_atom_Å": 0.12, "the_cell's_moment_μB": 1, "moment_on_the_guest_μB": 0.19, "highest_filled_orbital": {"eV": 0.0, "percent_on_the_guest": 12}, "lowest_empty_orbital": {"eV": 1.09, "percent_on_the_guest": 19}}, "-1": {"no_atom_moved_in_this_functional": true, "nearest_atoms_Å": {"Se": [2.6, 2.6, 2.6, 2.6]}, "guest_off_its_site_Å": 0.01, "largest_move_of_a_host_atom_Å": 0.08, "the_cell's_moment_μB": 0, "highest_filled_orbital": {"eV": 0.25, "percent_on_the_guest": 16}, "lowest_empty_orbital": {"eV": 4.97, "percent_on_the_guest": 0}}}}}, "structure": {"host": {"relaxed_in": "r²SCAN", "relaxed_by": "our DFT code", "cell": {"a": 5.738}, "sites": [["Mg", "1a", 0, 0, 0], ["Zn", "3c", 0, 0.5, 0.5], ["Se", "4e", 0.2562, 0.2562, 0.2562]], "starting_structure": "an ordered model of a disordered alloy, made by putting other elements into a structure from the Materials Project or the Crystallography Open Database and relaxing it with the learned potential PET-OMat"}, "defect_in_r²SCAN": {"supercell_vectors_Å": [[-5.738, -5.738, 5.738], [-5.738, 5.738, 5.738], [-5.738, 0.0, -11.475]], "the_16_nearest_atoms_from_the_guest_by_charge_Å": {"+1, not settled": [["Se", 1.56, -1.33, -1.53], ["Se", -1.57, -1.32, 1.55], ["Se", -1.5, 1.58, -1.46], ["Se", 1.48, 1.58, 1.48], ["Zn", -0.03, -2.71, -2.86], ["Zn", 0.02, -2.72, 2.86], ["Zn", -2.88, -2.73, -0.02], ["Zn", 2.88, -2.73, 0.02], ["Zn", 2.89, 0.07, 2.88], ["Zn", -2.9, 0.08, -2.87], ["Zn", 0.03, 2.96, -2.86], ["Zn", -0.04, 2.97, 2.87], ["Zn", 2.87, 2.98, -0.03], ["Zn", 2.92, 0.14, -2.93], ["Zn", -2.93, 0.15, 2.94], ["Zn", -2.89, 2.98, 0.04]], "0": [["Se", -1.53, -1.41, 1.52], ["Se", -1.53, 1.42, -1.52], ["Se", 1.51, 1.43, 1.53], ["Se", 1.52, -1.41, -1.53], ["Zn", 2.86, -2.8, -0.01], ["Zn", 0.02, -2.82, 2.85], ["Zn", -2.85, -2.82, -0.02], ["Zn", 0.0, -2.81, -2.86], ["Zn", 2.85, 2.83, 0.01], ["Zn", 0.0, 2.83, -2.85], ["Zn", -2.86, 2.84, 0.0], ["Zn", 0.01, 2.84, 2.86], ["Zn", 2.91, -0.01, 2.91], ["Zn", -2.91, -0.01, -2.92], ["Zn", -2.92, 0.03, 2.91], ["Zn", 2.93, 0.01, -2.92]], "-1": [["Se", 1.5, -1.52, -1.5], ["Se", 1.51, 1.5, 1.52], ["Se", -1.51, 1.5, -1.52], ["Se", -1.5, -1.53, 1.5], ["Zn", -2.86, -0.05, 2.85], ["Zn", 2.86, 2.85, 0.02], ["Zn", 0.01, 2.85, 2.86], ["Zn", -0.02, 2.85, -2.86], ["Zn", 2.85, -0.04, -2.85], ["Zn", -2.87, 2.84, -0.02], ["Zn", 2.85, 0.0, 2.87], ["Zn", -2.86, 0.01, -2.87], ["Zn", 2.86, -2.89, -0.04], ["Zn", 0.02, -2.88, -2.87], ["Zn", -0.03, -2.89, 2.86], ["Zn", -2.87, -2.89, 0.03]]}}}, "notes": {"on all the methods": ["Charges from +3 to −3 were calculated, in a supercell of 48 atoms whose images lie 9.9 Å apart. There, at one mean-value k-point, away from Γ, VASP relaxed 42 defect structures with PBEsol, and then, with r²SCAN, the best at each charge that the defect held. A relaxation stops, often at its first step in the second functional, once it is predicted to gain under 4 meV more in the first or 8 meV in the second (16 after its first step), and that gain is counted. One that runs out of steps may have up to 50 meV left. The size correction (after Kumagai and Oba) uses a static permittivity of 8.8. Of the structures in PBEsol, 20 began from random distortions, at charges of +1, 0 and −1. Where PBEsol left other forms near the best there, the lowest few were relaxed in r²SCAN too. That stage found no clearly lower state that is counted.", "Only the nearest neighbours are listed, so longer bonds may be left out.", "Every value leaves out spin–orbit coupling, which in r²SCAN narrows the host's gap by 0.12 eV (6%).", "The host was relaxed with its symmetry kept. On a coarser k-mesh that both codes took, VASP's gap with the supercell's PAW files differs from our DFT code's in HSE06 by −0.017 eV (−0.7%), and in DD-RSH-CAM by −0.040 eV (−1.2%).", "DD-RSH-CAM's share of exact exchange comes from the electronic permittivity in r²SCAN, and wasn't made self-consistent. Fitted to the screening in the random-phase approximation on r²SCAN's bands, its inverse range is 1.21 Å⁻¹.", "The search can still miss a lower structure. In 91 settled defects of a random sample, twelve further random starting structures at each charge that they held lowered the least energy at some Fermi level by over 0.1 eV in 11, in r²SCAN's first supercell. The median of those falls was 0.4 eV (17% of the gap), and the largest 1.9 eV. Counting unstable charges too, 27 of 424 states fell by over 0.1 eV. This record's values include no such further random structures.", "To scale any error here, 0.1 eV is 3.8% of this crystal's gap in HSE06. The tests and other runs of ours that the methods' notes cite mostly used earlier builds of the programs."], "on r²SCAN": ["Aligned by the mean electrostatic potential, HSE06's valence-band top lies 0.35 eV below r²SCAN's, and its conduction-band bottom 0.17 eV above r²SCAN's, whose gap is 2.12 eV with the supercell's settings. Unless it is said below, a deep level stays put while those edges move, so its depth changes by that edge's shift.", "With r²SCAN, VASP also relaxed the states that are stable or nearly so in a larger supercell, of 96 atoms whose images lie 14.1 Å apart, and corrected them likewise. That changed their energies by −0.19 eV at +1, −0.03 eV at 0, −0.03 eV at 0 with the hole trapped and −0.01 eV at −1. The results include those changes, while the structures and the relaxation that follows a capture are the first cell's. Any other charge takes the change of the nearest one that was repeated without a trapped carrier. Counting from the valence-band top, the first cell alone gave (+1/0) unsettled at 0.08 eV; (0/−1) at 0.91 eV.", "At the level (0/−1) the hole is localised on and around one Ag (one with 4 Se neighbours). Its energy is taken from the orbital that it empties, in the distorted cell with that orbital filled, since r²SCAN would spread it out, and moves with the valence-band top from r²SCAN to HSE06.", "At a charge of −1, it has 4 Se at 2.61 Å, where Mg had 4 Se at 2.55 Å. At a charge of +1, with two unpaired electrons and 69% of the atoms' spin on one Ag and four Se, it has 4 Se at 2.56 to 2.62 Å, where Mg had 4 Se at 2.55 Å. At a charge of 0 the defect has the localised hole. 34% of its orbital is on one Ag, with 43% in all on four Se nearby. The Ag's 4 bonds to Se, of 2.61 Å, shorten by 0.03 Å.", "These energies put the crystal 14 meV per atom above its competing phases of other formulas, which is within the functional's error, so it is taken as level with them, which narrows the chemical potentials' range or fixes them.", "The following capture's numbers are only for information, and aren't settled, since the carrier is loosely trapped, and in an earlier test in GaN such a one's emission came out 0.8 eV too low, or 23% of its gap. At a charge of 0 the defect can capture an electron from the conduction-band bottom, which frees 1.71 eV. The atoms then move, by 3.1 amu^½ Å in mass-weighted distance, and give 0.24 eV to phonons, so the emission peaks at 1.48 eV. Of that relaxation, 0.10 eV is the correction for the cell's size, mostly for the ions' polarisation beyond it. The motion and its forces are only those within the cell. By the forces that set off that motion, the phonons' mean energy is 21 meV, and so the Huang–Rhys factor is 11. That makes the band 0.16 eV wide at half its height in the cold, and 0.27 eV at 300 K. The two states' parabolas cross 2.3 eV up, which is the classical barrier to capture without light. Any error in HSE06's gap passes into these energies.", "Where Ag has a partly filled d or f shell, its levels are less sure, since r²SCAN misplaces such a shell. The spin isn't settled, since in the first supercell, with no unpaired electrons the charge of +1 lies only about 0.08 eV higher than with two.", "The energy at a charge of +1 turns on whether one of its orbitals shifts with a band edge from r²SCAN to HSE06, so neither that nor its levels are settled. Whether a charge more positive than 0 is stable isn't known, since that turns on an energy that this method can't give.", "These numbers aren't settled, and are only for information. With the Fermi level at the valence-band top, the formation energy came out at 1.99 eV at a charge of +3, 1.07 eV at +2 and 0.46 eV at +1. Counted from the valence-band top, the runs put the level (+1/0) at 0.24 eV.", "With the Fermi level less than 1.02 eV below the conduction-band bottom its energy is below zero, so it would form until it had pushed the Fermi level back.", "In GaN, two holes that spread as far over their neighbours as this one still came out about 0.2 eV too deep, or 6% of its gap, in the larger supercell. HSE06 often makes so wide a gap too narrow, by a few tenths of an eV or, in the widest, by over 2 eV, so levels may lie further from one edge or both than is given, and one just inside the true gap may be missed. The edges' error also passes into the formation energies of charged states, and of those with a shallow or localised carrier.", "The chemical potentials rest on energies at 0 K in r²SCAN, by our DFT code, of the elements, the host and any competing phases, each relaxed within its symmetry and searched for lower magnetic states in small cells. Those phases were picked from lists of known and predicted crystals by earlier calculations and learned potentials' estimates, so one may have been missed. Unmeasured cells that seem to be only the host with a little of the guest weren't counted.", "The potentials depend on a compound of which our lists have no measured structure. If it isn't really so stable, the defect would usually cost less."], "on HSE06": ["Our DFT code then relaxed the perfect cell and eight of the defect's structures in HSE06, on the same lattice. The perfect cell's atoms hardly moved. The valence-band top and the gap of 2.64 eV are HSE06's by our DFT code for the crystal's own cell, whose atoms were relaxed likewise, but on a k-mesh and with its symmetry kept. That hardly changed the gap.", "At each structure's end our DFT code searched for a lower electronic state, with the net spin free. The atoms were held in that search, so it can miss a state that is lower only once they have moved. For the states that count it found none more than 0.03 eV lower.", "With r²SCAN, VASP also relaxed the states that are stable or nearly so in a larger supercell, of 96 atoms whose images lie 14.1 Å apart, and corrected them likewise. That changed their energies by −0.19 eV at +1, −0.03 eV at 0 and −0.01 eV at −1. HSE06 wasn't run in that cell, and its energies at those charges are given the same changes. Any other charge takes the change of the nearest one that was repeated without a trapped carrier. Where its own hole is spread and not trapped, that state takes the change of the one without it.", "As the Fermi level rises through the gap, the defect's charge goes from +1 to 0, then −1. (+1/0) lies 0.20 eV above the valence-band top and 2.44 eV below the conduction-band bottom. (0/−1) lies 0.61 eV above the valence-band top and 2.03 eV below the conduction-band bottom.", "Counting from the valence-band top, the study from r²SCAN's energies, in the same gap, has (+1/0) unsettled at 0.24 eV; (0/−1) at 0.93 eV. That study's energy at a charge of 0 isn't plain r²SCAN's, whose self-interaction tends to spread a carrier. The trapped hole's energy is taken from its orbital, as calculated in the same structure without that carrier. Not all of that study's levels are settled.", "At a charge of −1, it has 4 Se at 2.58 Å, where Mg had 4 Se at 2.55 Å. At a charge of 0, with one unpaired electron and 75% of the atoms' spin on one Ag and four Se, it has 4 Se at 2.56 Å, where Mg had 4 Se at 2.55 Å. At a charge of +1, with two unpaired electrons and 64% of the atoms' spin on three Se and one Ag, it has 4 Se at 2.52 to 2.62 Å, where Mg had 4 Se at 2.55 Å.", "The defect's own relaxation in HSE06 gained 0.02 eV at +3, 0.02 eV at +2, 0.01 eV at +1, 0.01 eV at 0 and 0.01 eV at −1. With self-interaction taken out, the study in r²SCAN traps a hole 0.93 eV from the valence-band top, at a charge of 0. Methods can differ by half an eV or more on such a carrier, even on one structure.", "At a charge of 0 the defect can capture an electron from the conduction-band bottom, which frees 2.03 eV. The atoms then move, by 3.3 amu^½ Å in mass-weighted distance, and give 0.25 eV to phonons, so the emission peaks at 1.79 eV. Of that relaxation, 0.10 eV is the correction for the cell's size, mostly for the ions' polarisation beyond it. The motion and its forces are only those within the cell. By the forces that set off that motion, the phonons' mean energy is 21 meV, and so the Huang–Rhys factor is 12. That makes the band 0.17 eV wide at half its height in the cold, and 0.27 eV at 300 K. The two states' parabolas cross 3.2 eV up, which is the classical barrier to capture without light. Any error in HSE06's gap passes into these energies. Stiff modes rule the phonons' mean energy, so the Huang–Rhys factor is a lower bound. This isn't the light of a transition within Ag's own d or f shells, which wasn't calculated. This hybrid's light, as it's calculated here, wasn't checked against measurement.", "Where Ag has a partly filled d or f shell, its levels are less sure, since its starting structures and spins come from semilocal functionals, and a hybrid too can misplace such a shell.", "HSE06 often makes so wide a gap too narrow, by a few tenths of an eV or, in the widest, by over 2 eV, so levels may lie further from one edge or both than is given, and one just inside the true gap may be missed.", "The search can miss holes that are trapped on separate anions, and the hybrid was given a further start for them only where its notes say so, on one choice of atoms. So a state with several holes may lie lower than any here, by some tenths of an eV or more, which would move or add levels on the valence band's side."], "on DD-RSH-CAM": ["Our DFT code then relaxed the perfect cell and nine of the defect's structures in DD-RSH-CAM, on the same lattice. The perfect cell's atoms moved by up to 0.02 Å, which gained 0.03 eV, and the defect's structures were given the same moves beforehand. The valence-band top and the gap of 3.37 eV are DD-RSH-CAM's by our DFT code for the crystal's own cell, whose atoms were relaxed likewise, but on a k-mesh and with its symmetry kept. That widened the gap by 0.01 eV. DD-RSH-CAM's share of exact exchange falls from 100% at short range to 17% at long range, which is the inverse of the crystal's electronic permittivity, and is half way between at 0.4 Å.", "At each structure's end our DFT code searched for a lower electronic state, with the net spin free. The atoms were held in that search, so it can miss a state that is lower only once they have moved. At a charge of +3 that search didn't finish.", "With r²SCAN, VASP also relaxed the states that are stable or nearly so in a larger supercell, of 96 atoms whose images lie 14.1 Å apart, and corrected them likewise. That changed their energies by −0.19 eV at +1, −0.03 eV at 0 and −0.01 eV at −1. DD-RSH-CAM wasn't run in that cell, and its energies at those charges are given the same changes. Any other charge takes the change of the nearest one that was repeated without a trapped carrier. Where its own hole is spread and not trapped, that state takes the change of the one without it.", "As the Fermi level rises through the gap, the defect's charge goes from +1 to 0, then −1. (+1/0) lies 0.47 eV above the valence-band top and 2.90 eV below the conduction-band bottom. (0/−1) lies 0.84 eV above the valence-band top and 2.53 eV below the conduction-band bottom.", "Counting from the valence-band top, the study from r²SCAN's energies, in HSE06's gap of 2.6 eV, has (+1/0) unsettled at 0.24 eV; (0/−1) at 0.93 eV. That puts (0/−1) 1.71 eV below HSE06's conduction-band bottom. That study's energy at a charge of 0 isn't plain r²SCAN's, whose self-interaction tends to spread a carrier. The trapped hole's energy is taken from its orbital, as calculated in the same structure without that carrier. Not all of that study's levels are settled.", "At a charge of −1, it has 4 Se at 2.60 Å, where Mg had 4 Se at 2.53 Å. At a charge of 0, with one unpaired electron and 77% of the atoms' spin on four Se and one Ag, it has 4 Se at 2.58 Å, where Mg had 4 Se at 2.53 Å. At a charge of +1, with two unpaired electrons and 67% of the atoms' spin on three Se and one Ag, it has 4 Se at 2.53 to 2.64 Å, where Mg had 4 Se at 2.53 Å.", "The defect's own relaxation in DD-RSH-CAM gained 0.03 eV at +3, 0.04 eV at +2, 0.02 eV at +1, 0.01 eV at 0 and 0.00 eV at −1. With self-interaction taken out, the study in r²SCAN traps a hole 0.93 eV from the valence-band top, at a charge of 0. Methods can differ by half an eV or more on such a carrier, even on one structure.", "At a charge of 0 the defect can capture an electron from the conduction-band bottom, which frees 2.53 eV. The atoms then move, by 3.4 amu^½ Å in mass-weighted distance, and give 0.26 eV to phonons, so the emission peaks at 2.28 eV. Of that relaxation, 0.10 eV is the correction for the cell's size, mostly for the ions' polarisation beyond it. The motion and its forces are only those within the cell. By the forces that set off that motion, the phonons' mean energy is 21 meV, and so the Huang–Rhys factor is 12. That makes the band 0.18 eV wide at half its height in the cold, and 0.28 eV at 300 K. The two states' parabolas cross 5.0 eV up, which is the classical barrier to capture without light. Any error in DD-RSH-CAM's gap passes into these energies. Stiff modes rule the phonons' mean energy, so the Huang–Rhys factor is a lower bound. This isn't the light of a transition within Ag's own d or f shells, which wasn't calculated. This hybrid's light, as it's calculated here, wasn't checked against measurement.", "Where Ag has a partly filled d or f shell, its levels are less sure, since its starting structures and spins come from semilocal functionals, and a hybrid too can misplace such a shell.", "The search can miss holes that are trapped on separate anions, and the hybrid was given a further start for them only where its notes say so, on one choice of atoms. So a state with several holes may lie lower than any here, by some tenths of an eV or more, which would move or add levels on the valence band's side."]}, "run_times": ["HSE06 single point, with a search for lower states, in our DFT code, 2 runs (48 atoms): 171 to 203 s each on 8 vCPUs (Intel Xeon).", "HSE06 relaxation, with a search for lower states, in our DFT code, 9 runs (48 atoms): 72 to 1,705 s each on 8 vCPUs (AMD EPYC).", "HSE06 band edges of the host in our DFT code, 2 runs (8 atoms): 8 to 10 s each on 16 vCPUs (AMD EPYC).", "HSE06 relaxation of the host's own cell in our DFT code (8 atoms): 14 s on 8 vCPUs (AMD EPYC).", "DD-RSH-CAM single point, with a search for lower states, in our DFT code, 2 runs (48 atoms): 94 to 267 s each on 8 vCPUs (AMD EPYC).", "DD-RSH-CAM relaxation, with a search for lower states, in our DFT code, 10 runs (48 atoms): 170 to 4,455 s each on 8 vCPUs (AMD EPYC, Intel Xeon).", "DD-RSH-CAM band edges of the host in our DFT code, 2 runs (8 atoms): 12 to 16 s each on 16 vCPUs (AMD EPYC).", "DD-RSH-CAM relaxation of the host's own cell in our DFT code (8 atoms): 32 s on 8 vCPUs (Intel Xeon).", "HSE06 single point of a reference in our DFT code, 2 runs (1 to 2 atoms): 9 to 37 s each on 8 vCPUs (AMD EPYC, Intel Xeon).", "r²SCAN single point, with a search for lower states, in our DFT code, 4 runs (48 atoms): 40 to 361 s each on 8 vCPUs (AMD EPYC, Intel Xeon).", "r²SCAN single point of a reference in our DFT code, 2 runs (1 to 2 atoms): 3 to 4 s each on 8 vCPUs (AMD EPYC)."]}